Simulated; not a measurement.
{"formula": "GaSb", "space_group": "F-43m", "property": "point defect", "of": {"defect": "Er on Ga's site"}, "method": {"name": "r²SCAN+rVV10 supercell at one k-point, searched from several starting structures in PBEsol, corrected for its size, and set against HSE06's band edges, with the energies of the states that are stable or nearly so from a larger supercell of 128 atoms, with the 4f electrons of Er held in the core, as many as Er³⁺ has", "program": "VASP 6.6.1, with our DFT code for the band edges and the permittivity, and pydefect 0.10.1 for the correction", "known_error": "This sort of defect wasn't checked systematically, but donors' levels deeper than 0.1 eV were 0.4 eV from measured ones on average, and anion vacancies' 0.6 eV; any level at which the 4f shell of Er gains or loses an electron is missing, and so is any charge that needs one; formation energies were 0.5 eV off for Schottky and Frenkel pairs, nearly all in halides, and a like calculation of neutral oxygen vacancies was 0.8 eV off; those tests had no larger supercell."}, "notes": ["Charges from +2 to −4 were calculated, in a supercell of 54 atoms whose images lie 12.9 Å apart. There, at one mean-value k-point, away from Γ, VASP relaxed 28 defect structures with PBEsol, and then, with r²SCAN+rVV10, the best at each charge that the defect held. A relaxation stops, often at its first step in the second functional, once it is predicted to gain under 4 meV more in the first or 8 meV in the second, and that gain is counted. One that runs out of steps may have up to 50 meV left. The size correction (after Kumagai and Oba) uses a static permittivity of 16.2. Across a direct gap of only 0.52 eV that permittivity may be too large, and so the correction too small.", "The 4f electrons of Er are held in the core, so any band edge, level or trapping that they would bring is left out.", "The remaining notes are on the crystal's structure and ground state.", "Without spin–orbit coupling, a narrow gap in r²SCAN+rVV10 of a compound of Sb, Te, Hg or Tl can be too wide as well as too narrow.", "With spin–orbit coupling a gap in r²SCAN+rVV10 is usually too narrow, so it needn't be nearer the real one than the gap without."], "caution": "Some of these results are doubtful; see the notes after them.", "values": {"host_band_gap_eV": 0.87, "stable_charges": [0], "transition_levels": [], "formation_energy_with_fermi_level_at_valence_band_top_eV": {"+2": 2.75, "0": 2.22, "-1": 3.29, "-2": 4.5}, "formation_energy_with_fermi_level_in_mid_gap_eV": 2.22, "growth_for_these_energies": {"favours_the_defect": "most", "chemical_potentials_from_elements_at_0_K_eV": {"Er": -2.69, "Ga": -0.41}, "in_equilibrium_with": ["solid ErSb from the Materials Project"]}}, "structure": {"cell": {"a": 6.104}, "sites": [["Ga", "4a", 0, 0, 0], ["Sb", "4c", 0.25, 0.25, 0.25]], "relaxed_in": "r²SCAN+rVV10", "starting_structure": "a calculated one from the Materials Project"}, "ground_state": {"method": "r²SCAN+rVV10", "program": "our DFT code", "energy_above_hull_meV_per_atom": 0, "magnetic_order": "none"}, "notes_on_the_results": {"notes": ["Aligned by the mean electrostatic potential, HSE06's valence-band top lies 0.14 eV below r²SCAN+rVV10's, and its conduction-band bottom 0.23 eV above r²SCAN+rVV10's, whose gap is 0.50 eV with the supercell's settings. These values leave out spin–orbit coupling, which narrows the ground state's gap by 0.22 eV. Unless it is said below, a deep level stays put while those edges move, so its depth changes by that edge's shift.", "With r²SCAN+rVV10, VASP also relaxed the states that are stable or nearly so in a larger supercell, of 128 atoms whose images lie 17.3 Å apart, and corrected them likewise. That changed their energies by +0.17 eV at 0 and +0.13 eV at −1. The results include those changes, while the structures and any other state's energy are the first cell's. Counting from the valence-band top, the first cell alone gave no level in the gap. A still larger cell might move the formation energy by up to as much again, either way.", "The defect is neutral at every Fermi level, with no level in the gap. No positive state was found to be stable in the gap (though the crossing (+2/0) lies only 0.27 eV inside the valence band). No negative state was found to be stable in the gap (though the crossing (0/−1) lies only 0.20 eV inside the conduction band).", "At a charge of 0, it has 6 Sb at 2.92 to 3.25 Å and 3 Ga at 2.96 to 2.99 Å, where Ga had 4 Sb at 2.64 Å, and lies 2.3 Å off the site.", "At a charge of −2 it or the atoms near it can rearrange, but the best such structure that was found misses being stable by 0.53 eV where it comes nearest: it has 3 Ga at 2.69 to 3.07 Å and 6 Sb at 2.99 to 3.27 Å, where Ga had 4 Sb at 2.64 Å, and lies 2.4 Å off the site, and 2 Sb atoms have moved 0.6 to 0.7 Å off their sites.", "With the Fermi level at the valence-band top, the formation energy is 6.34 eV at a charge of −3 and 7.55 eV at −4. By these runs those charges are never stable, and in a larger cell the defect may not keep them.", "At a charge of +2, where it isn't stable, the last carriers may be the band's own, which only so small a cell holds near the defect. At a charge of 0 it has moved so far that it is really an interstitial beside a vacancy. An electron that might trap itself beside it wasn't sought. Only the nearest neighbours are listed, so longer bonds may be left out."]}, "run_times": {"this_property": ["Our DFT code, r²SCAN single point, 2 runs (2 atoms): 3 s (6×6×6 k-mesh) and 4 s (9×9×9 k-mesh) on 4 vCPUs (AMD EPYC).", "Our DFT code, r²SCAN single point with band energies, 3 runs (2 atoms, 7×7×7 k-mesh): from 3 s (bands at 9 k-points) to 5 s (bands at 83 k-points) on 4 vCPUs (AMD EPYC), summing to 12 s.", "Our DFT code, HSE06 single point with band energies (2 atoms, 7×7×7 k-mesh, bands at 3 k-points): 19 s on 16 vCPUs (AMD EPYC).", "Our DFT code, r²SCAN DFPT Γ-point phonons, permittivity and Born charges with their ground state (2 atoms, 9×9×9 k-mesh, 9×9×9 k-mesh for the density and further k-points of its own for the field's response): 13 s on 4 vCPUs (AMD EPYC).", "pydefect, finite-size charge corrections, 31 runs: 2 to 3 s each on 4 vCPUs (AMD EPYC), summing to 64 s.", "Its runs, timed or not, include those on the perfect crystal, and any on an element, but not those behind its hull of competing phases."]}}